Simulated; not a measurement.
{"stack_from_the_bottom_up": "Ru(0001) | 4 atomic planes of ZrN(001) | Ru(0001)", "subject": "The electrical resistance and the adhesion of a thin crystalline layer between two conductors, as at the floor of a via in a chip's wiring.", "series": ["Conductors on both sides of 4 atomic planes of ZrN(001) (what changes is the conductor, and with it the match of the lattices)", "Liners between two crystals of Ru(0001) (what changes is the liner, which is one sheet, a film of about 1 nm, or a few such films)"], "method": {"structure": "Plane-wave PAW r²SCAN in our DFT code, at 0 K, with a smooth cutoff centred on 510 eV and no spin–orbit coupling. The slab has 74 atoms and 32 Å², with vacuum beyond it and a dipole correction. Its crystals share one plane lattice, at which each bulk was relaxed along the normal. Each lead's outer planes keep that bulk's spacing, and the upper ones move as one block. The rest was relaxed with 28 k-points in the plane and 0.2 eV of Gaussian smearing, without spin.", "search": "The learned potentials PET-MAD-XS and PET-MAD proposed forms, in 495 relaxations and short anneals. Those varied each crystal's translation and twin, and the number of each lead's atoms at its face (by whole formula units), which come from or go to its bulk. 2 of 2 independent searches ended within 0.01 J/m² of PET-MAD's lowest. r²SCAN relaxed 6 forms, and the lowest that kept both leads' crystals whole is given, whose start PET-MAD had put 0.03 J/m² over its own. The faces, their terminations and orientation, and the repeat were chosen, and not searched. The interfaces were kept sharp, so mixing and reaction weren't tried.", "resistance": "Landauer transmission at zero bias between two semi-infinite perfect crystals, from plane-wave PAW DFT in our DFT code, in r²SCAN, PBEsol and LAK (the meta-GGA of Lebeda, Aschebrock and Kümmel), all on one structure. The junction's potential comes from a slab of 129 atoms, with about 15 Å or more of each crystal, k-points that span 38 Å or more, a Gaussian smearing of 0.1 eV and no search for lower electronic states. Each crystal's potential comes from a bulk run of its own. The plane waves fade out smoothly around 510 eV in r²SCAN, 480 eV in PBEsol and 570 eV in LAK. The conductance per area, G, is averaged over the electrons' energies at 300 K, with the atoms at rest, and is summed over 156 inequivalent k-points in r²SCAN, on a fixed mesh of 22×14. With G₁ and G₂ the perfect crystals' ballistic conductances, the specific resistance is 1/G − (1/G₁ + 1/G₂)/2, a formula that takes the arriving electrons' directions to be randomised. 1 fΩ m² is 10⁻¹⁵ Ω m².", "adhesion": "The work of adhesion parts two materials. A bare lead is left with a perfect, pure face, for which any atoms come from or go to its bulk, and a film stays on its other side. The stack has the same layers from both ends, so only its upper side was parted. Each half keeps the stack's plane lattice, and was shaken and relaxed by r²SCAN, with no search for reconstructions. The energies are single points with 56 k-points and 0.15 eV of smearing, extrapolated to none, each with a search for lower electronic states, which tries other magnetic orders in r²SCAN only. PBEsol and RPBE use r²SCAN's structures, scaled evenly to their own mean volume of the two leads."}, "checks_and_errors": {"resistance": "This method missed its lab check. On sharp joins of 27 pairs of elemental metals, the main method differed from the resistances measured in cold, mostly sputtered multilayers by a factor of 1.8 on average, with 16 too high, and several off by over threefold. A magnet counted by a quarter of the sum of its two spins' resistances. Without the 4 pairs that mix most in those samples the mean factor was 1.6. Where two pairs' measurements differ by over 75%, it ordered them rightly 83% of the time. Through a layer of h-BN it was many orders of magnitude under the one measurement, whose transferred sheet may not have been in clean contact. We found no usable measurement for a conducting liner, a residue or a compound's join. As a second code, SIESTA with TBtrans repeated 88 of our smaller junctions in PBEsol, on the same structures and by the same formula. Of those, 53 had a liner or residue, and 81 were drawn at random. It gave no result on 2 more. It hadn't finished 2 more. Our DFT code's whole resistance differed from SIESTA's by a median 1.9%, and by at most 17%.", "adhesion": "Works of adhesion missed our lab check, on 12 similar pairs, nearly all with Cu. Clean cells at 0 K differed from the measurements, most of which were made hot, by 99% of their size on average (10 too high).", "our_tests_of_these_stacks": "In 12 stacks, longer leads with refined k-points moved the resistance by under 4%, but by 9% through graphene. In eight, denser k-points moved the work by under 1%. Relaxing 4 Å more of each lead moved the work by up to 3%, and the resistance by up to 4% in six joins and by 5, 9 and 21% through three crystalline films. In 11 such stacks drawn at random, a search of twice the effort from another seed found a form over 0.01 J/m² lower once, by 0.08 J/m². The match matters more: Mo(001) | TiN(001) | Mo(001) had about three times the resistance and twice the adhesion with Mo[100] along TiN[110], atom for atom, as with their cube axes aligned, at 8:9 cells.", "limits": "The film has no vacancies or grain boundaries, and its atoms are at rest, so it lacks a real film's own resistivity, and its resistance needn't rise with its thickness. A real liner is often amorphous, off its formula or oxidised. A small repeat has no widely spaced misfit dislocations, and fixes the crystals' orientation and strain."}, "layers_in_r²SCAN": {"lower Ru": {"crystal": "hcp", "surface_cells": 5, "principal_strains_in_the_plane_percent": [0.6, -0.7], "strain_along_the_normal_percent": 0.0}, "ZrN": {"crystal": "rock salt", "surface_cells": 3, "principal_strains_in_the_plane_percent": [1.4, -1.1], "height_from_its_lowest_atom_to_its_highest_A": 7.21, "mean_and_largest_distance_of_an_atom_from_its_crystal's_site_A": [0.06, 0.17], "least_angle_between_its_closest_rows_of_metal_atoms_and_those_of_the_crystal_below_deg": 14}, "upper Ru": {"crystal": "hcp", "surface_cells": 5, "principal_strains_in_the_plane_percent": [0.6, -0.7], "strain_along_the_normal_percent": 0.0, "least_angle_between_its_closest_rows_of_metal_atoms_and_those_of_the_crystal_below_deg": 14}, "atoms_added_to_the_lower_and_the_upper_lead's_perfect_face": [0, 0]}, "resistance": {"by_method": {"r²SCAN": {"specific_resistance_fOhm_m2": 3.15, "conductance_per_fOhm_m2": 0.267, "perfect_crystal's_ballistic_conductance_per_fOhm_m2": 1.69, "percent_of_channels_reflected": 84.2, "change_in_the_resistance_on_every_other_k_point_percent": -4.7}, "PBEsol": {"specific_resistance_fOhm_m2": 2.82, "conductance_per_fOhm_m2": 0.2925, "perfect_crystal's_ballistic_conductance_per_fOhm_m2": 1.68, "percent_of_channels_reflected": 82.6, "change_in_the_resistance_on_every_other_k_point_percent": -3.9}, "LAK": {"specific_resistance_fOhm_m2": 3.34, "conductance_per_fOhm_m2": 0.2546, "perfect_crystal's_ballistic_conductance_per_fOhm_m2": 1.7, "percent_of_channels_reflected": 85.0, "change_in_the_resistance_on_every_other_k_point_percent": -5.7}}, "range_across_methods_as_percent_of_their_mean": 16.7, "what_it_adds_to_a_via_of_10_by_10_nm_in_r²SCAN_ohm": 31.5}, "adhesion": {"ZrN | upper Ru": {"work_of_adhesion_J_m2": {"r²SCAN": 2.4, "PBEsol": 2.44, "RPBE": 1.7}, "work_functions_of_the_parted_faces_in_r²SCAN_eV": {"lower half": 2.15, "upper half": 4.96}}}, "with_copper_for_comparison": {"Cu(111) | 4 atomic planes of ZrN(001) | Cu(111)": {"specific_resistance_fOhm_m2": {"r²SCAN": 3.29, "PBEsol": 2.93, "LAK": 3.41}, "least_work_of_adhesion_J_m2": {"r²SCAN": 1.67, "PBEsol": 1.65, "RPBE": 1.0}}}, "bonds_and_charges_in_r²SCAN": {"lower Ru | ZrN": {"spacing_of_the_two_first_layers_A": 2.47, "their_ranges_of_heights_A": [0.45, 0.3], "pairs_of_the_two_materials": {"Ru-N": {"shortest_A": 2.32, "within_2.59_A": {"per_nm2": 6.3, "mean_A": 2.33}}, "Ru-Zr": {"shortest_A": 2.56, "within_3.48_A": {"per_nm2": 34.8, "mean_A": 3.03}}}, "atoms_at_the_interface": {"lower Ru": {"Ru": {"atoms": 5, "mean_bader_charge_e": -0.2}}, "ZrN": {"Zr": {"atoms": 3, "mean_bader_charge_e": 2.03}, "N": {"atoms": 3, "mean_bader_charge_e": -1.8}}}}, "ZrN | upper Ru": {"spacing_of_the_two_first_layers_A": 2.47, "their_ranges_of_heights_A": [0.3, 0.45], "pairs_of_the_two_materials": {"N-Ru": {"shortest_A": 2.32, "within_2.59_A": {"per_nm2": 6.3, "mean_A": 2.33}}, "Zr-Ru": {"shortest_A": 2.56, "within_3.48_A": {"per_nm2": 34.8, "mean_A": 3.03}}}, "atoms_at_the_interface": {"ZrN": {"Zr": {"atoms": 3, "mean_bader_charge_e": 2.03}, "N": {"atoms": 3, "mean_bader_charge_e": -1.8}}, "upper Ru": {"Ru": {"atoms": 5, "mean_bader_charge_e": -0.2}}}}, "the leads' deeper relaxed planes": {"lower Ru": {"Ru": {"atoms": 10, "mean_bader_charge_e": 0.01}}, "upper Ru": {"Ru": {"atoms": 10, "mean_bader_charge_e": 0.01}}}, "net_bader_charge_e_per_nm2": {"lower Ru": -2.8, "ZrN": 5.5, "upper Ru": -2.8}}, "structure": {"about": "The relaxed slab. Its first 10 atoms and its next 10 are perfect crystal, which the lower and the upper lead continue.", "cell_A": [[4.6513, 0.0, 0.0], [-2.3257, 6.8002, 0.0], [0.0, 0.0, 43.0]], "atoms_A": [["Ru", 0.002, 0.0, 8.632], ["Ru", 0.002, 2.72, 8.632], ["Ru", 0.002, 5.44, 8.632], ["Ru", 2.328, 1.36, 8.632], ["Ru", 2.328, 4.08, 8.632], ["Ru", -1.553, 5.44, 6.5], ["Ru", 0.773, 1.36, 6.5], ["Ru", 0.773, 4.08, 6.5], ["Ru", 3.099, 0.0, 6.5], ["Ru", 3.099, 2.72, 6.5], ["Ru", 3.78, 0.922, 33.315], ["Ru", -0.871, 3.642, 33.315], ["Ru", -0.871, 6.362, 33.315], ["Ru", 1.455, 2.282, 33.315], ["Ru", 1.455, 5.002, 33.315], ["Ru", 3.01, 2.282, 35.447], ["Ru", -1.641, 5.002, 35.447], ["Ru", 0.684, 0.922, 35.447], ["Ru", 0.684, 3.642, 35.447], ["Ru", 0.684, 6.362, 35.447], ["Ru", -1.551, 5.443, 14.807], ["Ru", 0.757, 1.265, 15.254], ["Ru", 0.766, 4.152, 14.928], ["Ru", 0.767, 6.726, 14.927], ["Ru", 3.084, 2.823, 15.241], ["Ru", -0.003, 0.048, 12.868], ["Ru", -0.011, 2.699, 12.996], ["Ru", 0.012, 5.441, 12.78], ["Ru", 2.314, 1.382, 12.996], ["Ru", 2.322, 4.036, 12.869], ["Ru", -1.565, 5.442, 10.754], ["Ru", 0.787, 1.381, 10.772], ["Ru", 0.773, 4.055, 10.748], ["Ru", 3.099, 0.027, 10.748], ["Ru", 3.112, 2.702, 10.771], ["Zr", 0.721, 3.18, 17.438], ["Zr", 3.047, 0.917, 17.428], ["Zr", -1.607, 5.447, 17.369], ["N", 0.733, 0.921, 17.55], ["N", 0.736, 5.449, 17.664], ["N", 3.058, 3.175, 17.559], ["Zr", 0.728, 0.909, 19.823], ["Zr", 0.731, 5.45, 19.832], ["Zr", 3.056, 3.189, 19.834], ["N", -1.596, 5.447, 19.77], ["N", 0.73, 3.182, 19.764], ["N", 3.057, 0.919, 19.744], ["Zr", -1.596, 5.457, 22.124], ["Zr", 0.728, 3.177, 22.113], ["Zr", 3.052, 0.915, 22.115], ["N", 3.053, 3.183, 22.184], ["N", 0.728, 0.918, 22.177], ["N", 0.727, 5.447, 22.203], ["Zr", 3.061, 3.185, 24.509], ["Zr", 0.738, 0.917, 24.578], ["Zr", 0.736, 5.447, 24.519], ["N", 3.047, 0.915, 24.283], ["N", -1.601, 5.444, 24.397], ["N", 0.724, 3.19, 24.388], ["Ru", 3.018, 2.209, 27.019], ["Ru", -1.625, 5.098, 26.694], ["Ru", 0.684, 0.919, 27.14], ["Ru", 0.7, 3.539, 26.704], ["Ru", 0.692, 6.436, 27.021], ["Ru", 3.772, 0.921, 29.167], ["Ru", -0.857, 3.662, 28.95], ["Ru", -0.864, 6.314, 29.079], ["Ru", 1.462, 2.326, 29.078], ["Ru", 1.469, 4.98, 28.951], ["Ru", 3.01, 2.307, 31.198], ["Ru", -1.655, 4.98, 31.175], ["Ru", 0.697, 0.92, 31.193], ["Ru", 0.671, 3.66, 31.175], ["Ru", 0.685, 6.335, 31.198]]}, "run_times": ["r²SCAN relaxation of a bulk crystal, in our DFT code (2 atoms): 8 s on 8 vCPUs (AMD EPYC).", "r²SCAN relaxation of a bulk crystal, in our DFT code (2 atoms): 6 s on 16 vCPUs (AMD EPYC).", "r²SCAN relaxation of the bulk crystals on their common plane lattice, in our DFT code (2 atoms): 137 s on 16 vCPUs (Intel Xeon).", "search for the stack's forms with the learned potentials PET-MAD-XS and PET-MAD, 2 runs (74 atoms): 505 to 685 s each on 16 vCPUs (AMD EPYC).", "r²SCAN relaxation of the stack, in our DFT code, 6 runs (72 to 74 atoms): 332 to 2,616 s each on 16 vCPUs (AMD EPYC, Intel Xeon).", "r²SCAN single point of a strained bulk crystal, in our DFT code (2 atoms): 23 s on 16 vCPUs (AMD EPYC).", "r²SCAN single point, in our DFT code, 3 runs (25 to 74 atoms): 352 to 1,904 s each on 16 vCPUs (AMD EPYC).", "r²SCAN relaxation of one of the parted halves, in our DFT code, 2 runs (25 to 49 atoms): 48 to 298 s each on 16 vCPUs (AMD EPYC, Intel Xeon).", "PBEsol relaxation of a bulk crystal, in our DFT code (2 atoms): 10 s on 8 vCPUs (AMD EPYC).", "PBEsol single point, in our DFT code, 3 runs (25 to 74 atoms): 323 to 802 s each on 16 vCPUs (AMD EPYC, Intel Xeon).", "RPBE relaxation of a bulk crystal, in our DFT code (2 atoms): 10 s on 8 vCPUs (AMD EPYC).", "RPBE single point, in our DFT code, 3 runs (25 to 74 atoms): 293 to 669 s each on 16 vCPUs (AMD EPYC, Intel Xeon).", "r²SCAN transmission in our DFT code (129 atoms): 882 s on 32 vCPUs (Intel Xeon).", "PBEsol transmission in our DFT code (129 atoms): 656 s on 32 vCPUs (Intel Xeon).", "LAK transmission in our DFT code (129 atoms): 797 s on 32 vCPUs (Intel Xeon)."]}